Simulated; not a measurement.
{"formula": "MgCu5Au7", "space_group": "Imm2", "property": "electric field gradients and quadrupole couplings", "method": {"name": "r²SCAN", "program": "dft", "known_error": "These runs use's own PAW data, which differ from the ground state's."}, "notes": ["The gradients are for atoms at rest. Vzz is the tensor's principal value of largest size. A coupling is the size of eQVzz/h, for the isotope's tabulated quadrupole moment Q (Stone, IAEA, INDC(NDS)-0833, 2021). A site's number counts its element's sites in the structure's order.", "Spin–orbit coupling is left out, which can move the gradients at and beside Au. In our tests it moved some heavy elements' by next to nothing, and Bi's in Bi₂Se₃ by over half.", "At Mg, Cu1 and Cu2, a coarser mesh of k-points may change the gradient by up to a quarter, or by 0.04 × 10²¹ V/m² where it is small."], "caution": "Some of these results are doubtful; see the notes after them.", "values": {"sites": {"Mg": {"Vzz_1e21_V_per_m2": -0.7, "asymmetry": 0.33, "isotope": "25Mg", "quadrupole_coupling_size_MHz": 3.39, "highest_NQR_line_MHz": 0.996}, "Cu1": {"Vzz_1e21_V_per_m2": -2.19, "asymmetry": 0.06, "isotope": "63Cu", "quadrupole_coupling_size_MHz": 11.7, "highest_NQR_line_MHz": 5.84}, "Cu2": {"Vzz_1e21_V_per_m2": 2.19, "asymmetry": 0.88, "isotope": "63Cu", "quadrupole_coupling_size_MHz": 11.6, "highest_NQR_line_MHz": 6.53}, "Au1": {"Vzz_1e21_V_per_m2": 12.7, "asymmetry": 0.24, "Vzz_axis": "along c (towards a neighbouring Au)", "isotope": "197Au", "quadrupole_coupling_size_MHz": 168, "highest_NQR_line_MHz": 85.0}, "Au2": {"Vzz_1e21_V_per_m2": 13.4, "asymmetry": 0.17, "Vzz_axis": "along c (towards a neighbouring Mg)", "isotope": "197Au", "quadrupole_coupling_size_MHz": 177, "highest_NQR_line_MHz": 88.7}, "Au3": {"Vzz_1e21_V_per_m2": -11.6, "asymmetry": 0.19, "Vzz_axis": "along b", "isotope": "197Au", "quadrupole_coupling_size_MHz": 153, "highest_NQR_line_MHz": 77.0}, "Au4": {"Vzz_1e21_V_per_m2": -16.1, "asymmetry": 0.4, "Vzz_axis": "at 30° to its shortest bond (to Cu)", "isotope": "197Au", "quadrupole_coupling_size_MHz": 213, "highest_NQR_line_MHz": 109}, "Au5": {"Vzz_1e21_V_per_m2": -12.4, "asymmetry": 0.78, "Vzz_axis": "along c", "isotope": "197Au", "quadrupole_coupling_size_MHz": 164, "highest_NQR_line_MHz": 90.0}}}, "structure": {"cell": {"a": 5.168, "b": 8.826, "c": 8.989}, "sites": [["Mg", "2a", 0, 0, 0], ["Cu", "2b", 0, 0.5, 0.2623], ["Cu", "8e", 0.248, 0.2545, 0.2526], ["Au", "2a", 0, 0, 0.3474], ["Au", "2a", 0, 0, 0.6763], ["Au", "2b", 0, 0.5, 0.7384], ["Au", "4d", 0, 0.3115, 0.4965], ["Au", "4d", 0, 0.3299, 0.0075]], "relaxed_in": "r²SCAN", "starting_structure": "a calculated one from the Alexandria database"}, "ground_state": {"method": "r²SCAN", "program": "dft", "energy_above_hull_meV_per_atom": 54, "magnetic_order": "none"}, "notes_on_the_results": {"notes": ["At Au3, a coarser mesh of k-points changes the gradient by 5%.", "By Löwdin's projections in the DFT code, Au1's d orbitals hold 9.80 electrons, and dxy + dx²−y² − (dxz + dyz)/2 − dz² is −0.03, with z along the axis of Vzz; Au2's d orbitals hold 9.79 electrons, and dxy + dx²−y² − (dxz + dyz)/2 − dz² is −0.03, with z along the axis of Vzz; Au4's d orbitals hold 9.78 electrons, and dxy + dx²−y² − (dxz + dyz)/2 − dz² is +0.03, with z along the axis of Vzz. These counts move charge from anions to cations, so they compare only between sites with like neighbours, and to about 0.03 electron. A positive imbalance makes Vzz more positive, but uneven p orbitals, which aren't counted, often outweigh it.", "The gradient at Au1, Au2, Au3, Au4 and Au5 is less sure than the known error says. Those of linear gold(I) were 11 to 38% too small, and those of square-planar gold(III) up to 1.9 mm/s off, most of all where the measured one is near zero.", "Where the asymmetry is near 1, Vzz's sign and axis say little."]}, "run_times": {"this_property": ["r²SCAN single point with electric field gradients (13 atoms, 1,008 k-points): 94 s on 4 vCPUs (Intel Xeon).", "r²SCAN single point with electric field gradients on a coarser k-mesh as a check (13 atoms, 500 k-points): 2.5 min on 4 vCPUs (Intel Xeon).", "r²SCAN single point (13 atoms, 500 k-points): 52 s on 16 vCPUs (Intel Xeon).", "Together these used 30 vCPU-minutes."]}}